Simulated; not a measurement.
{"fragment": "AlH(CH3)I", "formula": "AlCH4I", "face": "θ-CuAl₂(001)", "about": "Part of a network of reactions for the thermal atomic layer deposition of CuAl2 on itself. The slab was cut from the crystal at rev-vdW-DF2's lattice (a = 6.044, c = 4.870 Å), and is 7.1 Å thick, with its lowest 55% of atoms held and Al outermost. In rev-vdW-DF2 it had the lowest surface energy of 29 endings of 9 low-index faces that aren't polar, each in its smallest cell, at chemical potentials midway between those of the film's equilibria with its two neighbouring solids. In rev-vdW-DF2's tests of this slab with Cl, CO and an adatom, a finer k-mesh than the energies' moved an energy of adsorption by up to 0.07 eV (5.8%), a wider cell (where the site was the same) by 0.02 eV (1.8%), and more held layers by 0.10 eV (8.0%), where the percentages are of those energies' mean size. The film is taken to be this form of the crystal, though it may grow in another, or be amorphous.", "method": "Plane-wave PAW DFT. rev-vdW-DF2 made the structures and vibrations, from starts that learned potentials proposed, and r²SCAN+rVV10, optB88-vdW and RPBE are single points on those structures. optB88-vdW is close kin to rev-vdW-DF2, so their agreement shows little, and RPBE has no dispersion, so it binds large fragments too weakly. A star marks what is adsorbed. Each fragment is alone in its cell on a clean face, where a film that grows is crowded and rough. Energies are electronic, with no zero-point energy unless they say so. The slab is Al64Cu24, with its lowest 48 atoms held, in a cell of 1.46 nm² by 25 Å, with a dipole correction. Its k-mesh is 3×3 for structures and 3×3 for energies, which are extrapolated from a Gaussian smearing of 0.2 eV. Each energy had a search for lower electronic states. rev-vdW-DF2's also tested for a magnet, and the other methods have spin only where it found one. Free molecules and solids were relaxed in rev-vdW-DF2 too, in cells and meshes of their own, and each method has one cutoff for them and the slab. Atoms count as bonded within 1.22 times the sum of their covalent radii plus 0.1 Å, and hollows of different stacking aren't told apart. Wavenumbers are with the slab held still, so by the reduced mass the stretch of a bond to one of its atoms is too low, by up to about half where that atom is much the lighter.", "search": "The learned potential PET-MAD relaxed 112 starts, which were made by docking it at random sites. It then tried 64 changes to the lowest. Another learned potential relaxed 144 more starts. DFT relaxed 5 of the proposed structures.", "known_errors": ["Against 9 binding energies of H, O and small molecules on Ru, Rh and Ir, derived from measurements, the mean absolute error was 0.33 eV (29% of the mean size) in rev-vdW-DF2, 0.49 (43%) in r²SCAN+rVV10, 0.33 (29%) in optB88-vdW and 0.29 (25%) in RPBE. In rev-vdW-DF2, all of them were too strong. RPBE's error is mostly that of NH₃ and two alkanes, which it binds too weakly or not at all. In rev-vdW-DF2, 7 differences between them of over 0.2 eV (0.61 on average) were 25% off, and 100% had the right sign. So rev-vdW-DF2 missed our pass mark (0.2 eV and 25%, with differences under 50% off and 85% right in sign). Trends between faces are barely tested. No measured case had a halogen, a precursor or a large ligand, or was on Mo or a compound.", "In all 26 whole reactions that were checked against tabulated enthalpies (of metal halides, carbonyls and RuO₄), all four methods put the way from the gaseous precursor to the film too far uphill, by a mean 1.6 to 1.9 eV a molecule (47% to 57% of the mean size). Their spread doesn't show this error, and how it's shared among the steps is unknown.", "A random 75 early fragments were searched again, about three times as hard and from another seed. In rev-vdW-DF2 that found a state over 0.1 eV lower (3% of a mean formation energy) in 6 of them, by at most 0.8 eV. The larger ones among them had had about 50 to 65 starts on PET-MAD, where later ones have 112."], "first_starts_that_became_something_else_on_PET-MAD": {"AlH(CH3)* + I*": 10, "AlHI* + CH3*": 3, "Al(CH3)I* + H*": 2}, "adsorption_energy_eV": {"reaction": "AlH(CH3)I(g) → AlH(CH3)I*", "rev-vdW-DF2": -1.88, "r²SCAN+rVV10": -2.06, "optB88-vdW": -1.91, "RPBE": -1.25, "range": "0.81 eV, 46% of their mean size (0.18 eV without RPBE)", "signs": "agree"}, "formation_energy_eV": {"reaction": "Al(solid) + CH4(g) + HI(g) → AlH(CH3)I* + 0.5 H2(g)", "rev-vdW-DF2": -1.78, "r²SCAN+rVV10": -1.9, "optB88-vdW": -2.0, "RPBE": -1.14, "range": "0.86 eV, 50% of their mean size (0.22 eV without RPBE)", "signs": "agree"}, "desorption": {"about": "Whole, by detailed balance with an ideal gas, assuming that every collision sticks with no barrier, on 15 sites a nm². It may react sooner. The adsorbate's atoms vibrate harmonically on a rigid slab, with imaginary modes and those under 50 cm⁻¹ raised to that, which understates the entropy of what is loosely bound.", "°C": [200, 300, 400], "rev-vdW-DF2_zero_point_change_on_adsorbing_eV": 0.04, "free_energy_of_adsorption_at_10_Pa_eV": {"rev-vdW-DF2": [-0.52, -0.25, 0.01], "r²SCAN+rVV10": [-0.71, -0.44, -0.17], "optB88-vdW": [-0.55, -0.28, -0.01], "RPBE": [0.11, 0.38, 0.65]}, "log10_rate_constant_per_s": {"rev-vdW-DF2": [-1.8, 1.5, 3.8], "r²SCAN+rVV10": [-3.7, -0.1, 2.4], "optB88-vdW": [-2.1, 1.3, 3.6], "RPBE": [5.0, 7.1, 8.6], "range": [8.7, 7.2, 6.2], "range_without_RPBE": [1.9, 1.6, 1.4]}}, "in_rev-vdW-DF2": {"bonded": "Al to 2 Al; H to 1 Al; I to 1 Al", "bonds_to_the_slab_Å": {"Al1–Al(s)": [2.63, 2.72], "H6–Al(s)": [1.75], "I7–Al(s)": [2.87]}, "own_bonds_Å": {"Al1–C2": 1.96, "C2–H3": 1.1, "C2–H4": 1.1, "C2–H5": 1.1, "Al1–H6": 1.75, "Al1–I7": 2.66}, "bader_charge_e": "not given, as its basins were doubtful", "work_function_eV": {"clean": 4.06, "with_it": 4.13}, "largest_move_of_a_slab_atom_Å": 0.33, "wavenumbers_cm-1": "29 45 65 67 83 102 155 192 251 561 619 645 657 1166 1191 1314 1394 1397 2930 3009 3018", "poses_and_their_eV_above_it_on_the_structures_mesh": [["Al to 2 Al; H to 1 Al; I to 1 Al", 0.0], ["Al to 3 Al; H to 1 Al; I to 1 Al", 0.04], ["Al to 3 Al; H to 1 Al; I to 1 Al", 0.06], ["Al to 4 Al and 1 Cu; H to 1 Al; I to 1 Al", 0.11]], "structure_Å": "Al1 0.00 0.00 2.28; C2 0.71 -1.08 3.76; H3 -0.05 -1.78 4.12; H4 1.59 -1.66 3.43; H5 1.02 -0.44 4.60; H6 1.17 1.23 1.86; I7 -1.87 1.76 3.00; Al(s) -0.96 -0.81 -0.03; Al(s) 1.08 1.25 0.11; Al(s) -2.15 2.19 0.17"}, "run_times": ["a search for a fragment's poses with the learned potential PET-MAD (95 atoms): 843 s on 16 vCPUs (AMD EPYC).", "relaxations with a learned potential, and not DFT (95 atoms): 25 s on one shared H100.", "rev-vdW-DF2 relaxation of a slab, 6 runs (88 to 95 atoms): 45 to 448 s each on 16 vCPUs (AMD EPYC).", "rev-vdW-DF2 single point on a slab, with a search for lower electronic states, 3 runs (88 to 95 atoms): 29 to 315 s each on 16 vCPUs (AMD EPYC).", "r²SCAN+rVV10 single point on a slab, with a search for lower electronic states, 2 runs (88 to 95 atoms): 112 to 181 s each on 16 vCPUs (AMD EPYC).", "optB88-vdW single point on a slab, with a search for lower electronic states, 2 runs (88 to 95 atoms): 32 to 80 s each on 16 vCPUs (AMD EPYC).", "RPBE single point on a slab, with a search for lower electronic states, 2 runs (88 to 95 atoms): 34 to 54 s each on 16 vCPUs (AMD EPYC).", "rev-vdW-DF2 force constants of an adsorbate by finite differences in the DFT code, 2 runs (95 atoms): 627 to 925 s each on 16 vCPUs (AMD EPYC)."]}